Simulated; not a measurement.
{"formula": "CaNb2O4", "space_group": "Pbcm", "property": "point defect", "of": {"defect": "Ca vacancy"}, "method": {"name": "HSE06 supercell at one k-point, with the atoms relaxed from where r²SCAN left them after a search in PBEsol, and corrected for its size, with r²SCAN's changes of energy in a larger supercell of 224 atoms", "program": "VASP 6.6.1, with our DFT code for the band gap and the permittivities, and pydefect 0.10.1 for the correction", "known_error": "This sort of defect wasn't checked systematically, but donors' levels deeper than 0.1 eV were 0.3 eV from measured ones on average, and anion vacancies' 0.5 eV; those tests had no larger supercell and no relaxation in the hybrid."}, "notes": ["Charges from +2 to −2 were calculated, in a supercell of 112 atoms whose images lie 11.7 Å apart. There, at one mean-value k-point, away from Γ, VASP relaxed eleven defect structures with PBEsol, and then, with r²SCAN, the best at each charge that the defect held. A relaxation stops, often at its first step in the second functional, once it is predicted to gain under 4 meV more in the first or 8 meV in the second, and that gain is counted. One that runs out of steps may have up to 50 meV left. The size correction (after Kumagai and Oba) uses a static permittivity of 7.8 to 14.0 by axis.", "The remaining notes are on the crystal's structure and ground state.", "The gap in r²SCAN is typically 20 to 30% too narrow, by our tests."], "caution": "Some of these results are doubtful; see the notes after them.", "values": {"host_band_gap_eV": 2.07, "stable_charges": null, "transition_levels": [{"charges": "0/-1", "above_valence_band_eV": null, "below_conduction_band_eV": null}, {"charges": "-1/-2", "above_valence_band_eV": null, "below_conduction_band_eV": null}]}, "structure": {"cell": {"a": 5.058, "b": 11.898, "c": 5.844}, "sites": [["Ca", "4d", 0.1915, 0.0037, 0.25], ["Nb", "4c", 0.3439, 0.25, 0], ["Nb", "4d", 0.1597, 0.7464, 0.25], ["O", "4d", 0.4861, 0.8565, 0.25], ["O", "4d", 0.4941, 0.6402, 0.25], ["O", "8e", 0.0074, 0.1379, 0.5043]], "relaxed_in": "r²SCAN", "starting_structure": "a measured one from the Crystallography Open Database"}, "ground_state": {"method": "r²SCAN", "program": "our DFT code", "energy_above_hull_meV_per_atom": 0, "magnetic_order": "none"}, "notes_on_the_results": {"notes": ["VASP then relaxed the perfect cell and one of the defect's structures in HSE06, on the same lattice. The perfect cell's atoms moved by up to 0.02 Å, which gained 0.18 eV, and the defect's structures were given the same moves beforehand. The valence-band top is the perfect cell's highest level, moved by r²SCAN's step from its k-point to the true top. The gap of 2.07 eV is HSE06's by our DFT code on r²SCAN's structure, less the 0.01 eV by which relaxing narrowed it at the cell's k-point.", "With r²SCAN, VASP also relaxed the states that are stable or nearly so in a larger supercell, of 224 atoms whose images lie 15.5 Å apart, and corrected them likewise. That changed their energies by +0.07 eV at −2. HSE06 wasn't run in that cell, and its energies at those charges are given the same changes.", "As the Fermi level rises through the gap, the defect's charge seems to go from 0 to −1, then −2. (0/−1) isn't settled: at a charge of 0, a further hole may well be held like the one before it, but this method can't show by how much. (−1/−2) isn't settled: at a charge of −1, its hole might trap itself in so polar a crystal, and no distortion that would trap it was calculated. It isn't known whether the defect can turn positive.", "Counting from the valence-band top, the study from r²SCAN's energies, in HSE06's gap of 2.08 eV on r²SCAN's structure, has (0/−1) not settled; (−1/−2) not settled. Not all of that study's levels are settled.", "At a charge of −2, its 6 nearest O (at first 2.28 to 2.45 Å away) move about 0.05 Å outwards.", "The defect's own relaxation in HSE06 gained 0.01 eV at −2.", "The study in r²SCAN has these doubts, which the hybrid hasn't tested. Two or more of the vacancy's holes can bond the anions around it in many ways, and the search began from few of those. In our tests on cations' vacancies a wider one lowered some states by over 1 eV, and changed the stable charges of 25 of 38, mostly by adding a positive one low in the gap. So at the charges that hold that many holes the energy may be too high, and a stable charge or a level may be missing or wrong."]}, "run_times": {"this_property": ["Our DFT code, r²SCAN single point (28 atoms, 24 k-points): 13 s on 4 vCPUs (AMD EPYC).", "Our DFT code, HSE06 single point with band energies (28 atoms, 24 k-points, bands at 6 k-points): 2.9 min on 16 vCPUs (AMD EPYC).", "Our DFT code, r²SCAN single point with band energies (28 atoms, 64 k-points, bands at 4 k-points): 30 s on 4 vCPUs (AMD EPYC).", "Our DFT code, r²SCAN DFPT Γ-point phonons, permittivity and Born charges with their ground state (28 atoms, 48 k-points, further k-points of its own for the field's response): 2.2 min on 16 vCPUs (AMD EPYC).", "pydefect, finite-size charge corrections, 11 runs: 2 to 4 s each on 4 vCPUs, summing to 27 s.", "Its runs, timed or not, include those on the perfect crystal, and the semilocal search for the defect's structures."]}}